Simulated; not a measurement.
{"formula": "CdSbSe2Cl", "space_group": "C2/m", "property": "orbital make-up of the electronic states", "method": {"name": "r²SCAN+rVV10, with Löwdin's projections of the states", "program": "our DFT code", "known_error": "In our tests on 61 crystals, our DFT code and VASP agreed within 0.05 eV on a centre and 1 point on a share nine times in ten, but another choice of orbitals often changes a share by 10 to 60% of itself, and typically moves a centre by 0.1 eV, or by 0.3 for an early metal's d and 0.7 for a metal's p."}, "notes": ["Our DFT code projects the states on free atoms' orbitals, made orthogonal by Löwdin's method, and our own script averages over energy, so counts and shares are approximate.", "A shell's centre is the mean energy of the middle 80% of its filled states, over all its element's atoms, and its marks are the means around their 10% and 90% points. Its count includes its share of the bonds, so a formally empty shell has one too.", "In our tests against measurement (in arXiv:1505.05245 and arXiv:2007.11150), r²SCAN put the d states of Zn and Cd 1.6 to 3.2 eV too high.", "Energies are from the valence-band top, and states are counted down to −17 eV. A shell may have gaps between its marks, so its centre is a mean and needn't be a level. Weight in a distant band can pull a mark far out, and the centre too.", "The shares of the highest filled and the lowest empty state are means over any states that are degenerate with them. Those within 0.3 eV can differ, since a flatter band nearby can outweigh that state.", "The rest of the states lies in shells that aren't named, such as most elements' outer s, or in no orbital, as between the atoms. Most metals' empty p shells aren't projected on, so their neighbours' counts and shares take in part of that weight.", "These states are calculated without spin–orbit coupling, which would split Sb 5p and Se 4p.", "The remaining notes are on the crystal's structure and ground state.", "The gap in r²SCAN+rVV10 is typically 20 to 30% too narrow, by our tests."], "structure": {"cell": {"a": 13.297, "b": 4.001, "c": 9.854, "beta": 92.56}, "sites": [["Cd", "2a", 0, 0, 0], ["Cd", "2c", 0, 0, 0.5], ["Sb", "4i", 0.2768, 0, 0.3055], ["Se", "4i", 0.0906, 0, 0.7517], ["Se", "4i", 0.3571, 0, 0.5542], ["Cl", "4i", 0.3795, 0, 0.917]], "relaxed_in": "r²SCAN+rVV10", "starting_structure": "a calculated one, made by putting other elements into a structure from the Materials Project or the Crystallography Open Database and relaxing it with the learned potential PET-OMat"}, "values": {"filled_shells": {"Cd 4d": {"electrons_per_atom": 10.0, "centre_eV": -8.05, "lower_mark_eV": -8.3, "upper_mark_eV": -7.8}, "Sb 5s": {"electrons_per_atom": 1.9, "centre_eV": -8.17, "lower_mark_eV": -12.4, "upper_mark_eV": -1.4}, "Sb 5p": {"electrons_per_atom": 2.4, "centre_eV": null, "lower_mark_eV": null, "upper_mark_eV": -1.4}, "Se 4p": {"electrons_per_atom": 4.7, "centre_eV": -2.48, "lower_mark_eV": null, "upper_mark_eV": -0.6}, "Cl 3p": {"electrons_per_atom": 5.7, "centre_eV": -2.55, "lower_mark_eV": -4.2, "upper_mark_eV": -1.5}}, "shares_within_0.3_eV_of_the_valence_band_top_percent": {"Se 4p": 78, "Sb 5s": 10, "Sb 5p": 6, "Cl 3p": 3, "Cd 4d": 2, "the rest": 2}, "shares_within_0.3_eV_of_the_conduction_band_bottom_percent": {"Sb 5p": 55, "Se 4p": 16, "Cl 3p": 3, "Sb 5s": 2, "the rest": 24}, "shares_of_the_highest_filled_state_percent": {"Se 4p": 78, "Sb 5s": 8, "Sb 5p": 4, "Cl 3p": 4, "Cd 4d": 3, "the rest": 3}, "shares_of_the_lowest_empty_state_percent": {"Sb 5p": 57, "Se 4p": 9, "Cl 3p": 4, "Sb 5s": 3, "the rest": 27}}, "ground_state": {"method": "r²SCAN+rVV10", "program": "our DFT code", "energy_above_hull_meV_per_atom": 12, "magnetic_order": "none"}, "notes_on_the_results": {"notes": ["Part of Sb 5p lies far down, among the s bands, which pull its lower mark down to −11.0 eV, and can pull its centre too, which comes out at −3.82 eV, so neither is given as a value.", "Part of Se 4p lies far down, among the s bands, which pull its lower mark down to −5.8 eV, so that isn't given as a value."]}, "run_times": {"this_property": ["Our DFT code, r²SCAN+rVV10 single point with density of states (10 atoms, 147 k-points, 1,350-point k-mesh for the density of states): 54 s on 16 vCPUs (Intel Xeon)."]}}